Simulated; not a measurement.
{"formula": "CuInTiS4", "space_group": "Imma", "property": "surface energy and work function", "of": {"face": "(1 1 0)", "terminations": ["half a plane of Cu, with InTiS4 at 1.27 Å beneath it as cut", "half a plane of Cu, with InTiS4 at 1.27 Å beneath it as cut"]}, "method": {"name": "r²SCAN on a slab", "program": "dft", "known_error": "In our r²SCAN tests, work functions were 0.2 eV too low on average and up to 0.7 (37 faces of 16 crystals), and five elements' mean surface energies within 21% of measurement; compounds' are untested."}, "notes": ["The surface stress is rough: in our test on one face of a metal, it went from 0.8 to 1.9 N/m with the mesh and the thickness.", "The cut leaves half of one plane on each side, and a face that ends in a whole plane can have very different values.", "The cut breaks 3.7 Cu–S (2.29 to 2.31 Å), 3.7 In–S (2.56 Å) and 3.7 Ti–S (2.46 Å) bonds per nm², for the two new faces together.", "The slab's two sides end in the same planes, but their atoms may lie differently, so its energy and stress are their means, and any pair of numbers has one for each.", "The slab is bare and stoichiometric. A learned potential (PET-OMat) chose its cut and starting positions, from which r²SCAN relaxed it, with its middle held. A reconstruction may have been missed, and no other thickness was tried.", "The remaining notes are on the crystal's structure and ground state.", "r²SCAN puts Cu's and Ag's filled d levels too high, so such a compound's gap is typically 0.6 to 1.1 eV too narrow, and can close."], "caution": "Some of these results are doubtful; see the notes after them.", "values": {"mean_surface_energy_J_per_m2": 0.43, "work_function_eV": null, "mean_tensile_surface_stress_averaged_over_directions_N_per_m": 0.7, "outer_atoms_move_out_from_slab_middle_A": [{"Cu": -1.65}, {"Cu": -1.61}]}, "structure": {"cell": {"a": 7.103, "b": 7.314, "c": 10.467}, "sites": [["Cu", "4e", 0, 0.25, 0.6247], ["In", "4a", 0, 0, 0], ["Ti", "4c", 0.25, 0.25, 0.25], ["S", "8h", 0, 0.0166, 0.2562], ["S", "8i", 0.2483, 0.25, 0.4859]], "relaxed_in": "r²SCAN", "starting_structure": "a calculated one from the Alexandria database", "slab": {"atoms": 84, "thickness_A": 15.3, "surface_cell": {"a": 7.31, "b": 14.61, "gamma": 88.5}}}, "ground_state": {"method": "r²SCAN", "program": "dft", "energy_above_hull_meV_per_atom": 25, "magnetic_order": "none"}, "notes_on_the_results": {"notes": ["The crystal has next to no gap, but the slab has one of 0.42 eV, and its Fermi level is taken at the middle of that. So its levels are unreliable, and aren't given as values.", "Relaxing forms new Cu–S bonds of 2.50 Å in place of severed ones.", "It moves Cu atoms by up to 1.7 Å, so the values are of a face that has rearranged, and may no longer end as it was cut.", "Another cut of this face gives 0.45 J/m², as the mean of its two sides."]}, "run_times": {"this_property": ["The learned potential PET-OMat, first guess at the structure, which DFT may not use (14 atoms): 10 s on 4 vCPUs (AMD EPYC).", "The learned potential PET-OMat, screening and relaxations of candidate slabs, 3 runs (at most 112 atoms): from 2.0 min (1 face) to 4.8 min (12 faces) on 16 vCPUs, summing to 9.1 min.", "r²SCAN relaxation in a fixed cell, 6 runs (cell with vacuum): from 38 s (28 atoms, 30 k-points, 5 steps) to 6.5 min (84 atoms, 15 k-points, 9 steps) on 16 vCPUs (Intel Xeon), summing to 13 min.", "r²SCAN single point, 12 runs: from 32 s (14 atoms, 704 k-points) to 5.1 min (84 atoms, 32 k-points, cell with vacuum) on 16 vCPUs (Intel Xeon), summing to 25 min.", "r²SCAN single point with band energies, 2 runs (cell with vacuum): 3.4 min (42 atoms, 64 k-points, bands at 20 k-points) and 9.9 min (84 atoms, 32 k-points, bands at 17 k-points) on 16 vCPUs (Intel Xeon).", "Together these used 16 vCPU-hours.", "These runs were for 6 cuts of its faces together."]}}